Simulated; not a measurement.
{"formula": "LaCr(AsO4)2", "space_group": "P-3m1", "property": "magnetic ordering temperature, exchange couplings and magnons", "method": {"name": "r²SCAN+U (U = 1 eV on Cr) fit to collinear orders' energies, with a classical Monte Carlo", "program": "The DFT code and UppASD 6.0.2", "known_error": "On oxides and fluorides with a U it was mostly too low, and came within a quarter of the measured ordering temperature for 7 of 9 in our first test but only 1 of 11 in a second, where it gave 0.1 to 2 times the measured one, and it was far too high for a ferromagnetic iodide."}, "notes": ["These values belong to the calculated collinear order, which may well not be the real one, and another order would have others.", "The couplings are from the energies of collinear orders, with the relaxed crystal held. 6 runs were made, in cells of up to 24 atoms. The k-meshes have 32 to 36 points.", "They are fitted to E = −Σ J e·e over pairs of unit vectors, so a positive J favours parallel spins. There are 3 couplings, out to 8.6 Å, which take in those of longer bonds. They have as many terms as there are energies, so nothing tests the fit.", "The model leaves out anisotropy, which can hold a collinear order against a small gain.", "The Curie–Weiss temperature is much rougher than an ordering temperature, and can have the wrong sign where couplings compete.", "A coupling's neighbours are the number of such pairs that an atom of its first site has, on average.", "With the same couplings, quantum spins S would have mean-field and Curie–Weiss temperatures (S + 1)/S times as large as these classical ones.", "With a U the couplings and magnons may still be too strong. Classical spins order too low, which can hide that in the temperature.", "The remaining notes are on the crystal's structure and ground state.", "In our tests on oxides, the gap in r²SCAN with a U missed measured ones by 0.5 eV on average, and was about as often too wide as too narrow.", "r²SCAN+U can choose the wrong magnetic order, or give one to a crystal that really has none."], "caution": "Some of these results are doubtful; see the notes after them.", "values": {"neel_temperature_K": null, "mean_field_temperature_K": null, "curie_weiss_temperature_K": -32, "model_keeps_the_order": false, "magnon_bandwidth_meV": null, "mean_spins_with_what_they_induce_μB": {"Cr": 3.0}, "chief_couplings": [{"pair": "Cr–Cr", "distance_Å": 5.34, "neighbours": 6, "spins": "67% opposed", "J_meV": -1.39}, {"pair": "Cr–Cr", "distance_Å": 6.78, "neighbours": 2, "spins": "opposed", "J_meV": -0.03}, {"pair": "Cr–Cr", "distance_Å": 8.63, "neighbours": 12, "spins": "33% opposed", "J_meV": 0.01}]}, "structure": {"cell": {"a": 5.335, "c": 6.779}, "sites": [["La", "1a", 0, 0, 0], ["Cr", "1b", 0, 0, 0.5], ["As", "2d", "1/3", "2/3", 0.2378], ["O", "2d", "1/3", "2/3", 0.9915], ["O", "6i", 0.1593, 0.8407, 0.3086]], "relaxed_in": "r²SCAN+U (U = 1 eV on Cr)", "starting_structure": "a calculated one from the Alexandria database"}, "ground_state": {"method": "r²SCAN+U", "program": "dft", "energy_above_hull_meV_per_atom": 90, "magnetic_order": "antiferromagnetic"}, "notes_on_the_results": {"notes": ["All of one atom's couplings add up to: Cr +2.89 meV. In such a sum each counts as positive where it favours this order. In the model, parallel spins lie 5.6 meV per spin above this order, with the structure held.", "Cooled in UppASD, the model ends in a spiral or canted state, 0.71 meV per spin below this order. That gain is 32.8% of the cooled state's energy. In that state the Cr–Cr pairs at 5.34 Å that are parallel in this order have a mean cosine of −0.50, and the Cr–Cr pairs at 5.34 Å that are opposed in this order have a mean cosine of −0.50.", "In a classical Monte Carlo (UppASD) the cooled state orders at 6.7 K, against 17 K in mean field. Since that state isn't the collinear order that was calculated, neither of its temperatures is given as a value."]}, "run_times": {"this_property": ["r²SCAN+U single point, 4 runs (24 atoms, spin-polarised): from 7 s to 10 s (both of those: 32 k-points) on 16 vCPUs (AMD EPYC), summing to 33 s.", "r²SCAN+U single point, 2 runs (24 atoms, 36 k-points, spin-polarised): 16 to 17 s each on 4 vCPUs (AMD EPYC).", "UppASD, classical Heisenberg Monte Carlo temperature scan with the model's ground state (2 spins and 20 couplings per cell, supercells of some thousands of spins): 18 s on 16 vCPUs (Intel Xeon).", "Together these used 16 vCPU-minutes."]}}